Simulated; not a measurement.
{"step": "SiH2F2* → SiHF2* + H*", "face": "ZrSi₂(021)", "about": "Part of a network of reactions for the thermal atomic layer deposition of ZrSi2 on itself. The slab was cut from the crystal at rev-vdW-DF2's lattice (a = 3.698, b = 14.789, c = 3.674 Å), and is 8.9 Å thick, with its lowest 56% of atoms held and Si outermost. In rev-vdW-DF2 it had the lowest surface energy, by only 2.8%, of 36 endings of 9 low-index faces that aren't polar, each in its smallest cell, at chemical potentials midway between those of the film's equilibria with its two neighbouring solids. In rev-vdW-DF2's tests of this slab with Cl, CO and an adatom, a finer k-mesh than the energies' moved an energy of adsorption by up to 0.02 eV (1.3%), a wider cell (where the site was the same) by 0.03 eV (2.3%), and more held layers by 0.10 eV (7.1%), where the percentages are of those energies' mean size. By rev-vdW-DF2's static energies this ending would take up more Si even at the film's Si-poor limit, so a lone fragment here binds to a face that would probably be partly covered.", "method": "Plane-wave PAW DFT in our DFT code. rev-vdW-DF2 made the structures and vibrations, from starts that learned potentials proposed, and r²SCAN+rVV10, optB88-vdW and RPBE are single points on those structures. optB88-vdW is close kin to rev-vdW-DF2, so their agreement shows little, and RPBE has no dispersion, so it binds large fragments too weakly. A star marks what is adsorbed. Each fragment is alone in its cell on a clean face, where a film that grows is crowded and rough. Energies are electronic, with no zero-point energy unless they say so. The slab is Zr18Si36, with its lowest 30 atoms held, in a cell of 0.92 nm² by 25 Å, with a dipole correction. Its k-mesh is 2×2 shifted for structures and 3×3 for energies, which are extrapolated from a Gaussian smearing of 0.2 eV. Each energy had a search for lower electronic states. rev-vdW-DF2's also tested for a magnet, and the other methods have spin only where it found one. Wavenumbers are with the slab held still, so by the reduced mass the stretch of a bond to one of its atoms is too low, by up to about half where that atom is much the lighter. Reactants and products are each at their lowest found, and apart, from runs that aren't among those timed here. For a metal complex that any cycle doses, a whole silane, H2, O2, O3 and N2O, that is only among the forms in which it lands from the gas. Free molecules and solids were relaxed in rev-vdW-DF2 too, in cells and meshes of their own, and each method has one cutoff for them and the slab. Atoms count as bonded within 1.22 times the sum of their covalent radii plus 0.1 Å, and hollows of different stacking aren't told apart.", "search": "The learned potential PET-MAD began 18 scans and 40 guesses with the bonds half made, and refined the lowest, which it also tried at 24 other places. Another learned potential climbed from 32 copies of the lowest tops. DFT tried 4 of the lowest paths, and a lower one may exist. Moves between sites and conformers are taken to be faster than the step. One calculator jumped between all these structures, which is the likely cause of any warning on its trajectory's energy.", "known_errors": ["Against 15 barriers of small molecules on Ru, Rh, Ir and NiAl, derived from measurements (three are those of functionals that match molecular beams, one of them RPBE), the mean absolute error was 0.41 eV (46% of the mean size) in rev-vdW-DF2, 0.50 (55%) in r²SCAN+rVV10, 0.35 (39%) in optB88-vdW and 0.16 (18%) in RPBE. On average rev-vdW-DF2 put the 7 from the gas 0.56 eV (77%) too low, the 5 splittings on the surface 0.29 eV (31%) too low and the 3 recombinations 0.28 eV (22%) too high. In rev-vdW-DF2, 29 differences between them of over 0.2 eV (0.87 on average) were 58% off, and 86% had the right sign. So rev-vdW-DF2 missed our pass mark (0.2 eV and 25%, with differences under 50% off and 85% right in sign). RPBE met it. Trends between faces are barely tested. No measured case had a halogen, a precursor or a large ligand, or was on Mo or a silicide.", "A random 162 steps were searched again on PET-MAD alone, about three times as hard and from another seed. In rev-vdW-DF2 its top was over 0.1 eV lower (about 14% of a typical barrier) in 24, and that much higher in 11. Only 10 of the lower ones were converged saddles that lead to the products, and those were at most 0.5 eV lower.", "As a test of the program alone, VASP made r²SCAN+rVV10 single points on the same structures for 1099 steps of smaller fragments without spin. Its barriers differed from our DFT code's by a mean 0.004 eV (0.6% of their mean size), and by at most 0.03."], "outcome": "The top is a saddle that was converged on DFT's forces, with a negative curvature along its mode. DFT relaxations from its two sides gave the structures before and after it. Those could stop at 0.05 eV/Å, so either may be a shelf and no true minimum. It's the highest point of a path of several stages, not all of which DFT followed. The reactants are still whole on both sides of this saddle, so it only changes how they're bound. A further search went on from there towards the products, and its top lies 0.15 eV lower in rev-vdW-DF2.", "top_above_the_reactants_eV": {"rev-vdW-DF2": 0.23, "r²SCAN+rVV10": 0.21, "optB88-vdW": 0.25, "RPBE": 0.28, "range": "0.07 eV, 29% of their mean size (0.04 eV without RPBE)"}, "top_above_the_free_molecule_eV": {"rev-vdW-DF2": -0.11, "r²SCAN+rVV10": -0.16, "optB88-vdW": -0.11, "RPBE": 0.44, "range": "0.60 eV, 293% of their mean size (0.05 eV without RPBE)", "signs": "differ, but only by RPBE's"}, "reaction_energy_eV": {"rev-vdW-DF2": -1.12, "r²SCAN+rVV10": -1.29, "optB88-vdW": -1.05, "RPBE": -0.99, "range": "0.30 eV, 27% of their mean size (0.24 eV without RPBE)", "signs": "agree"}, "rates": {"about": "By transition-state theory, at kT/h over the highest in free energy of the top and the two sides, with no tunnelling, diffusion or count of equivalent paths. Where two fragments meet, a constant is per site, and is to be multiplied by both coverages. The adsorbate's atoms vibrate harmonically on a rigid slab, with imaginary modes and those under 50 cm⁻¹ raised to that, which understates the entropy of what is loosely bound.", "°C": [200, 300, 400], "forward": {"rev-vdW-DF2_zero_point_change_to_the_top_eV": -0.03, "rev-vdW-DF2_prefactor_over_the_top_at_300_°C_per_s": "7.1e+11", "log10_rate_constant_per_s": {"rev-vdW-DF2": [9.8, 10.1, 10.4], "r²SCAN+rVV10": [9.9, 10.3, 10.5], "optB88-vdW": [9.6, 10.0, 10.3], "RPBE": [9.2, 9.7, 10.0], "range": [0.7, 0.6, 0.5], "range_without_RPBE": [0.3, 0.3, 0.2]}}, "backward": {"rev-vdW-DF2_zero_point_change_to_the_top_eV": 0.0, "rev-vdW-DF2_prefactor_over_the_top_at_300_°C_per_s": "5.2e+12", "log10_rate_constant_per_s": {"rev-vdW-DF2": [-1.7, 0.9, 2.6], "r²SCAN+rVV10": [-3.4, -0.6, 1.4], "optB88-vdW": [-1.1, 1.3, 3.0], "RPBE": [-0.9, 1.5, 3.2], "range": [2.5, 2.1, 1.8], "range_without_RPBE": [2.3, 1.9, 1.6]}}, "from_the_gas": {"about": "Of an ideal gas that is trapped at every collision, and then either leaves or takes this step, on 15 sites a nm².", "collisions_per_site_and_s_at_10_Pa": [9800.0, 8900.0, 8200.0], "log10_chance_per_collision": {"rev-vdW-DF2": [-3.0, -3.1, -3.1], "r²SCAN+rVV10": [-2.5, -2.7, -2.8], "optB88-vdW": [-3.0, -3.1, -3.1], "RPBE": [-8.9, -7.9, -7.3], "range": [6.4, 5.2, 4.5], "range_without_RPBE": [0.5, 0.4, 0.3]}}}, "in_rev-vdW-DF2": {"apart": {"SiH2F2*": "Si to 1 Zr; H to 1 Zr", "SiHF2*": "Si to 1 Si and 1 Zr; H to 1 Zr", "H*": "H to 1 Si and 1 Zr"}, "along_the_path": {"before": {"eV_against_the_top_on_the_structures_mesh": -0.22, "parting_Si2–H4_Å": 1.52, "bonded": "Si to 1 Zr; H to 1 Zr"}, "top": {"eV_against_the_top_on_the_structures_mesh": 0.0, "parting_Si2–H4_Å": 1.69, "bonded": "Si to 1 Si and 1 Zr; H to 1 Zr"}, "after": {"eV_against_the_top_on_the_structures_mesh": -0.03, "parting_Si2–H4_Å": 1.81, "bonded": "Si to 1 Si and 1 Zr; H to 1 Zr"}}, "at_the_top": {"bonds_to_the_slab_Å": {"Si2–Si(s)": [2.54], "Si2–Zr(s)": [3.1], "H4–Zr(s)": [1.96]}, "own_bonds_Å": {"F1–Si2": 1.62, "Si2–H3": 1.49, "Si2–H4": 1.69, "Si2–F5": 1.65}, "bader_charge_e": -0.41, "bader_charges_e": {"F1": -0.86, "Si2": 2.55, "H3": -0.64, "H4": -0.6, "F5": -0.86}, "work_function_eV": {"clean": 4.95, "with_it": 5.55}, "d_band_centre_of_the_bonded_atoms_when_clean_eV": 1.31, "largest_move_of_a_slab_atom_Å": 0.14, "wavenumbers_cm-1": "35i 33 79 85 135 270 356 641 700 719 790 864 1018 1559 2177", "structure_Å": "F1 0.00 0.00 2.49; Si2 1.39 0.33 1.71; H3 2.22 1.34 2.40; H4 0.49 1.53 0.94; F5 2.12 -1.10 2.10; Zr(s) 0.20 1.29 -0.99; Si(s) 2.49 -0.21 -0.52"}}, "notes": ["SiH2F2* is taken as it lands from the gas, with no full bond from its Si to the slab. A form with one may be much lower, and may be the one in which it lands on another face.", "In RPBE the reactant lies above the free molecule at this structure, so that method's rates here mean little."], "run_times": ["a search for a fragment's poses with the learned potential PET-MAD (59 atoms): 358 s on 16 vCPUs (AMD EPYC).", "a search for a step's saddles with the learned potential PET-MAD, 2 runs (59 atoms): 973 to 1,271 s each on 16 vCPUs (AMD EPYC, Intel Xeon).", "rev-vdW-DF2 search for a saddle and its ends in our DFT code, with the learned potential PET-MAD choosing the steps, 3 runs (59 atoms): 242 to 624 s each on 16 vCPUs (AMD EPYC).", "rev-vdW-DF2 relaxation of a slab in our DFT code (54 atoms): 18 s on 16 vCPUs (AMD EPYC).", "rev-vdW-DF2 single point on a slab in our DFT code, with a search for lower electronic states, 3 runs (54 to 59 atoms): 11 to 453 s each on 16 vCPUs (AMD EPYC, Intel Xeon).", "r²SCAN+rVV10 single point on a slab in our DFT code, with a search for lower electronic states, 2 runs (54 to 59 atoms): 105 to 209 s each on 16 vCPUs (Intel Xeon).", "optB88-vdW single point on a slab in our DFT code, with a search for lower electronic states, 2 runs (54 to 59 atoms): 50 to 55 s each on 16 vCPUs (Intel Xeon).", "RPBE single point on a slab in our DFT code, with a search for lower electronic states, 2 runs (54 to 59 atoms): 15 to 16 s each on 16 vCPUs (AMD EPYC).", "searches for saddles and their ends with a learned potential, and not DFT (59 atoms): 28 s on one shared H100.", "rev-vdW-DF2 force constants of an adsorbate by finite differences in our DFT code (59 atoms): 297 s on 16 vCPUs (Intel Xeon)."]}